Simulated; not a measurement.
{"formula": "Tl3PaF8", "space_group": "Pm-3m", "property": "Bader charges", "method": {"name": "r²SCAN, with Bader's analysis of the density", "program": "our DFT code", "known_error": "In our tests on over 100 crystals, our DFT code's and VASP's mean charges of an element differed by 0.01 e in the median, and by about 0.3 e at most, in perchlorates, where our DFT code's match a calculation with all the electrons."}, "notes": ["A Bader charge is not an oxidation state: in a salt it's usually smaller, and in an alloy it also counts how the atoms share the space.", "Our own script averages the atoms' charges, and gives any maximum of the density on a bond between two like atoms of a non-metal or metalloid to those atoms.", "The values leave out spin–orbit coupling.", "The remaining notes are on the crystal's structure and ground state.", "Few compounds of Pa have been made, so a missing competing phase is likelier than usual.", "Where empty 5f levels set the gap, that in r²SCAN can be far narrower than a hybrid functional's, and we haven't tested it against measurement.", "With spin–orbit coupling a gap in r²SCAN is usually too narrow, so it needn't be nearer the real one than the gap without."], "values": {"mean_charges_e": {"Tl": 0.91, "Pa": 3.27, "F": -0.75}, "mean_basin_volumes_Å3": {"Tl": 29.7, "Pa": 15.0, "F": 15.1}}, "structure": {"cell": {"a": 6.142}, "sites": [["Tl", "3c", 0, 0.5, 0.5], ["Pa", "1a", 0, 0, 0], ["F", "8g", 0.2085, 0.2085, 0.2085]], "relaxed_in": "r²SCAN", "starting_structure": "a calculated one from the Alexandria database"}, "ground_state": {"method": "r²SCAN", "program": "our DFT code", "energy_above_hull_meV_per_atom": 7, "magnetic_order": "none"}, "notes_on_the_results": {"notes": ["The basins leave out 3% of the cell, where the density is under 0.001 electrons per bohr³."]}, "run_times": {"this_property": ["Our DFT code, r²SCAN single point with Bader charges (12 atoms, 256 k-points): 23 s on 4 vCPUs (Intel Xeon)."]}}